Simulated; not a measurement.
{"formula": "Nb2CrMn", "space_group": "P4/mmm", "property": "magnetic ground state among collinear orders", "method": {"name": "r²SCAN", "program": "dft", "known_error": "On metals of V to Ni other than oxides and halides in our tests, it told rightly whether a magnet has a net moment or is an antiferromagnet in 82 of 96, made strong magnets' net moments 14% too large on average, and gave moments to 13 of 22 that have no magnetic order. Its competing phases and elements may have used any of our builds. Put on one zero, their energies agreed within 0.13 meV per atom in nine of ten, but about one magnetic run in fifty ended in another state."}, "notes": ["The moments are spins alone, and a site's is that within a sphere whose radius is about 0.4 of its atom's shortest bond.", "Moments that are too large can reverse the polarisation's sign, as they do in iron.", "r²SCAN puts the magnetic metals Cr, Fe and Co too low in energy beside many of their compounds, so one that has been made can seem unstable, most of all where that element is among its competing phases.", "In our tests r²SCAN made most magnetic metals' net moments too large, a few by over half. A weak moment can be several times too large, and even a large one may not be real."], "caution": "Some of these results are doubtful; see the notes after them.", "structure": {"cell": {"a": 4.346, "c": 3.074}, "sites": [["Nb", "2e", 0, 0.5, 0.5], ["Cr", "1a", 0, 0, 0], ["Mn", "1c", 0.5, 0.5, 0]], "relaxed_in": "r²SCAN", "starting_structure": "a calculated one from the Alexandria database"}, "values": {"magnetic_order": "ferromagnetic", "kind_of_order_is_decided_in_this_method": true, "net_moment_μB_per_formula_unit": 0.62, "magnetisation_T": 0.12, "site_moments_μB": {"Nb": -0.27, "Cr": 0.86, "Mn": 0.46}, "spin_polarisation_at_fermi_level_percent": -38, "list_of_orders": [{"order": "parallel spins", "energy_meV_per_magnetic_atom": 0}, {"order": "spins opposed in all of the Cr–Cr pairs at 3.07 Å (0.5 μB on Cr and no moment on Mn)", "energy_meV_per_magnetic_atom": 21}, {"order": "no moments", "energy_meV_per_magnetic_atom": 23}]}, "ground_state": {"method": "r²SCAN", "program": "dft", "energy_above_hull_meV_per_atom": 103}, "notes_on_the_results": {"notes": ["By their coarse meshes of k-points, the list's energies can be several meV off.", "The polarisation is averaged over about 0.1 eV, and is negative since it favours the minority spin.", "The opposed moments on Nb are too small to count in the order's name, and over 0.5 μB they would make it ferrimagnetic.", "This is the lowest state found from 17 collinear starts. The list's distances and energies, per Cr or Mn atom, are from rougher runs with fewer k-points, on the structure relaxed from parallel spins. With the two compared states relaxed and with the full k-points, the best other state lies 19.7 meV per Cr or Mn atom higher."]}}